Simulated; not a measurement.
{"formula": "C14H13N3O4S", "space_group": "P-1", "property": "relaxed structure and formation energy", "method": {"name": "r²SCAN+rVV10", "program": "dft", "known_error": "On molecular and organic crystals with hydrogen in our tests, none with a Hubbard U, it put 14 formation energies 0.1 eV per atom below their measured enthalpies, and made volumes 5% too small, on average. Its competing phases and elements may have used any of our builds. Put on one zero, their energies agreed within 0.13 meV per atom in nine of ten, but about one magnetic run in fifty ended in another state."}, "notes": ["The hull is built from a list of measured and predicted phases of these elements, in the same method. Most of those were relaxed by a learned potential and then loosely by DFT, which in a few left the potential's cell as it was.", "The formation energy leaves out zero-point energy, which matters with so much hydrogen, and in our tests those of compounds rich in N–H bonds lay 0.06 to 0.19 eV per atom below their measured enthalpies.", "The cohesive energy is relative to free atoms, and not to free molecules.", "An organic compound can lie far above the hull and still keep, since its bonds change only over high barriers.", "The groups are judged by their atoms' distances, and leave out bonds to metals.", "A label such as C1 counts that element's sites, in the structure's order.", "The formation energy is relative to graphite, H₂ molecules, O₂ molecules, N₂ molecules and orthorhombic S₈.", "Our list of phases has no other structure of this formula, so none was compared."], "caution": "Some of these results are doubtful; see the notes after them.", "structure": {"cell": {"a": 5.517, "b": 10.315, "c": 11.818, "alpha": 94.71, "beta": 93.8, "gamma": 98.72}, "sites": [["C", "2i", 0.0021, 0.3185, 0.0457], ["C", "2i", 0.0623, 0.8565, 0.8335], ["C", "2i", 0.1287, 0.7418, 0.8715], ["C", "2i", 0.1317, 0.0887, 0.1226], ["C", "2i", 0.2009, 0.2679, 0.0017], ["C", "2i", 0.247, 0.4245, 0.5707], ["C", "2i", 0.2619, 0.1517, 0.0409], ["C", "2i", 0.2638, 0.1919, 0.5089], ["C", "2i", 0.3413, 0.3356, 0.9136], ["C", "2i", 0.3395, 0.545, 0.6294], ["C", "2i", 0.3225, 0.5466, 0.2889], ["C", "2i", 0.3684, 0.3147, 0.5759], ["C", "2i", 0.4171, 0.6675, 0.3493], ["C", "2i", 0.4407, 0.4392, 0.3014], ["H", "2i", 0.052, 0.5935, 0.9858], ["H", "2i", 0.0885, -0.0036, 0.3792], ["H", "2i", 0.0771, 0.4113, 0.5168], ["H", "2i", 0.1799, -0.0016, 0.1522], ["H", "2i", 0.1554, 0.5388, 0.2338], ["H", "2i", 0.2812, 0.7014, 0.837], ["H", "2i", 0.2442, 0.6287, 0.6211], ["H", "2i", 0.248, 0.3042, 0.8292], ["H", "2i", 0.3432, 0.1037, 0.5207], ["H", "2i", 0.3541, 0.4425, 0.9276], ["H", "2i", 0.4136, 0.1105, 0.0061], ["H", "2i", 0.3638, 0.3437, 0.258], ["H", "2i", 0.5261, 0.3104, 0.912], ["O", "2i", 0.1674, 0.7706, 0.2349], ["O", "2i", 0.2923, 0.0713, 0.7608], ["O", "2i", 0.2927, 0.8668, 0.4025], ["O", "2i", 0.4029, 0.8542, 0.6922], ["N", "2i", 0.0165, 0.929, 0.6175], ["N", "2i", 0.0781, 0.1906, 0.4368], ["N", "2i", 0.284, 0.7754, 0.3274], ["S", "2i", 0.2226, 0.9328, 0.7269]], "relaxed_in": "r²SCAN+rVV10", "before_relaxation": {"source": "a measured one from the Crystallography Open Database", "space_group": "P-1", "cell": {"a": 5.668, "b": 10.523, "c": 12.182, "alpha": 93.86, "beta": 94.95, "gamma": 98.21}, "sites": [["C", "2i", 0.0122, 0.3177, 0.0523], ["C", "2i", 0.0521, 0.8506, 0.8279], ["C", "2i", 0.1114, 0.7376, 0.8657], ["C", "2i", 0.1288, 0.0916, 0.129], ["C", "2i", 0.196, 0.2634, 0.0086], ["C", "2i", 0.2486, 0.4202, 0.5683], ["C", "2i", 0.2504, 0.1496, 0.0479], ["C", "2i", 0.2606, 0.1917, 0.5088], ["C", "2i", 0.3307, 0.3252, 0.92], ["C", "2i", 0.3375, 0.536, 0.6263], ["C", "2i", 0.3369, 0.5569, 0.292], ["C", "2i", 0.3646, 0.3117, 0.5749], ["C", "2i", 0.427, 0.6728, 0.3515], ["C", "2i", 0.4526, 0.4512, 0.3042], ["H", "2i", 0.0291, 0.6068, 0.9742], ["H", "2i", 0.07, 0.024, 0.381], ["H", "2i", 0.106, 0.4136, 0.5229], ["H", "2i", 0.1674, 0.0151, 0.1544], ["H", "2i", 0.1984, 0.5502, 0.2437], ["H", "2i", 0.2327, 0.6992, 0.8365], ["H", "2i", 0.2562, 0.6061, 0.6188], ["H", "2i", 0.26, 0.2869, 0.8487], ["H", "2i", 0.3211, 0.1155, 0.5198], ["H", "2i", 0.322, 0.4158, 0.9247], ["H", "2i", 0.3719, 0.1112, 0.0189], ["H", "2i", 0.3903, 0.3722, 0.2662], ["H", "2i", 0.4951, 0.3122, 0.9301], ["O", "2i", 0.1821, 0.7796, 0.2418], ["O", "2i", 0.2821, 0.0568, 0.7572], ["O", "2i", 0.2988, 0.8658, 0.4056], ["O", "2i", 0.3783, 0.8436, 0.6923], ["N", "2i", 0.0114, 0.9241, 0.617], ["N", "2i", 0.0861, 0.1942, 0.4362], ["N", "2i", 0.2936, 0.7801, 0.3322], ["S", "2i", 0.2081, 0.9232, 0.7239]]}}, "values": {"formation_energy_eV_per_atom": -0.105, "energy_above_hull_meV_per_atom": 359, "cohesive_energy_eV_per_atom": 4.88, "band_gap_eV": 1.99, "gap_is_direct": false, "least_direct_gap_eV": 2.05, "density_g_per_cm3": 1.61, "volume_Å3_per_atom": 9.43, "magnetic_order": "none", "covalent_groups_of_non_metals_per_formula_unit": {"C14H13N3O4S": 1}, "dimensions_of_bonding": 0, "is_polar": false, "nearest_neighbours_Å": {"H–N": 1.03, "C–H": 1.08, "O–N": 1.22, "C–N": 1.29, "C–C": 1.38, "O–S": 1.43}, "neighbours": {"C1, C3, C4, C6, C7, C10, C11 and C14": "1 H at 1.08 to 1.09 Å and 2 C at 1.38 to 1.40 Å (C–C–C 119 to 122°)", "C2": "2 C at 1.39 Å (121° apart) and 1 S at 1.76 Å", "C5 and C12": "3 C at 1.40 to 1.49 Å", "C8": "1 H at 1.08 Å, 1 N at 1.29 Å and 1 C at 1.46 Å (N–C–C 119°)", "C9": "3 H at 1.09 Å and 1 C at 1.49 Å", "C13": "2 C at 1.39 and 1.41 Å and 1 N at 1.45 Å", "H1, H3, H4, H5, H6, H7, H8, H9, H10, H11, H12 and H13": "1 C at 1.08 to 1.09 Å", "H2": "1 N at 1.03 Å, facing 1 O at 1.90 Å (N–H···O 169°)", "O1 and O3": "1 N at 1.22 to 1.23 Å", "O2 and O4": "1 S at 1.43 to 1.44 Å", "N1": "1 H at 1.03 Å, 1 N at 1.35 Å and 1 S at 1.66 Å (N–N–S 117°)", "N2": "1 C at 1.29 Å and 1 N at 1.35 Å (C–N–N 115°)", "N3": "2 O at 1.22 and 1.23 Å (123° apart) and 1 C at 1.45 Å", "S": "2 O at 1.43 and 1.44 Å (121° apart), 1 N at 1.66 Å and 1 C at 1.76 Å"}, "lowest_mixture_of_other_formulas": [{"formula": "C", "share_of_atoms": 0.386}, {"formula": "(NH4)2CO3·H2O", "space_group": "Pnma", "share_of_atoms": 0.243, "formation_energy_eV_per_atom": -0.855, "structure_is_from": "OQMD"}, {"formula": "(NH4)2SO4", "space_group": "Pna2_1", "share_of_atoms": 0.214, "formation_energy_eV_per_atom": -0.92, "structure_is_from": "the Materials Project"}, {"formula": "(NH4)2S", "space_group": "Fm-3m", "share_of_atoms": 0.157, "formation_energy_eV_per_atom": -0.377, "structure_is_from": "OQMD"}], "energy_above_that_mixture_meV_per_atom": 359}, "measured": ["Measured at 296 K: a = 5.668 Å, b = 10.523 Å, c = 12.182 Å, α = 93.86°, β = 94.95° and γ = 98.21° (Hazarika et al., CrystEngComm, 2021; COD 7243086). The relaxed volume is 7.5% smaller. In the measured cell, the relaxed fractional coordinates put every atom but H within 0.17 Å of its measured place, and every H within 0.33 Å. A measured place of H is often rough, above all where it was found with X-rays, which hardly see H and put it too near the atom that it is bonded to."], "notes_on_the_results": {"notes": ["DFT reaches this structure both by itself and after a learned potential has taken the relaxation's first steps. No distortion of lower symmetry was looked for, except any that an order of spins or orbitals brings, so the crystal may be unstable against one.", "Its volume ends 8% smaller than in the measured structure from which it began. The calculation leaves out thermal and zero-point expansion.", "The strongest bonds, judged by their lengths, form separate C₁₄H₁₃O₄N₃S groups, and the shortest contact between those is H–O at 1.90 Å. Between atoms other than H it is O–N at 2.91 Å.", "No moments survive from a start with parallel spins.", "The band gap is indirect, from the zone-boundary point k = (0.5, 0, 0) to Γ. The least direct gap lies at a point near k = (0.11, 0.31, −0.02). Here k is in the reciprocal axes of the conventional cell.", "In our tests on crystals of molecules, so narrow a gap in r²SCAN+rVV10 was typically 25 to 40% narrower than HSE06's, which may itself be too narrow."]}, "run_times": {"relaxation_and_ground_state": ["The learned potential PET-MAD, first guess at the structure, which DFT may not use (70 atoms): 57 s on 4 vCPUs (AMD EPYC).", "r²SCAN+rVV10 single point, 2 runs (70 atoms, 16 k-points, spin-polarised): 16 to 18 s each on 16 vCPUs (AMD EPYC).", "r²SCAN+rVV10 relaxation, 4 runs (70 atoms): from 13 s (16 k-points, 2 steps) to 42 s (16 k-points, 15 steps) on 16 vCPUs (AMD EPYC), summing to 98 s.", "r²SCAN+rVV10 single point with band energies, 3 runs (70 atoms, 16 k-points): from 14 s (bands at 15 k-points) to 29 s (bands at 80 k-points) on 16 vCPUs (AMD EPYC), summing to 65 s.", "Together these used 56 vCPU-minutes."]}}